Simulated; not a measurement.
{"formula": "CaSc2O4", "space_group": "Pnma", "property": "surface energy and band edges", "of": {"face": "(1 0 1)", "termination": "Sc, with CaO at 0.49 Å beneath it as cut"}, "method": {"name": "r²SCAN on a slab", "program": "dft"}, "notes": ["Those differ slightly, which adds to the error of any difference between the runs, and can by itself fail a check.", "The cut breaks 17.5 Sc–O (2.13 to 2.18 Å) and 13.1 Ca–O (2.52 to 2.61 Å) bonds per nm², for the two new faces together.", "The slab is bare and stoichiometric. A learned potential (PET-OMat) chose its cut and starting positions, from which r²SCAN relaxed it.", "The remaining notes are on the crystal's structure and ground state.", "The gap in r²SCAN is typically 20 to 30% too narrow, by our tests."], "caution": "Some of these results are doubtful; see the notes after them.", "structure": {"cell": {"a": 9.44, "b": 3.138, "c": 11.095}, "sites": [["Ca", "4c", 0.2443, 0.25, 0.1527], ["Sc", "4c", 0.0701, 0.25, 0.3876], ["Sc", "4c", 0.0802, 0.25, 0.893], ["O", "4c", 0.08, 0.25, 0.5756], ["O", "4c", 0.2923, 0.25, 0.8281], ["O", "4c", 0.3765, 0.25, 0.524], ["O", "4c", 0.4781, 0.25, 0.284]], "relaxed_in": "r²SCAN", "starting_structure": "a measured one from the Crystallography Open Database", "slab": {"atoms": 56, "thickness_A": 14.4, "surface_cell": {"a": 3.14, "b": 14.57, "gamma": 90.0}}}, "values": {"surface_energy_J_per_m2": null, "ionisation_energy_eV": null, "electron_affinity_eV": null}, "ground_state": {"method": "r²SCAN", "program": "dft", "energy_above_hull_meV_per_atom": 0, "magnetic_order": "none"}, "notes_on_the_results": {"notes": ["More than 3.5 Å below the face, neighbouring atoms move 1.2 Å against each other as the slab relaxes, so it may no longer be a piece of this crystal. So its figures are unreliable, and none is given as a value."], "on_the_method": {"known_error": "None applies, since it gives no value."}}, "run_times": {"this_property": ["The learned potential PET-OMat, first guess at the structure, which DFT may not use (28 atoms): 9 s on 4 vCPUs (AMD EPYC).", "The learned potential PET-OMat, screening and relaxations of candidate slabs, 4 runs: from 79 s (at most 128 atoms, 1 face) to 11 min (at most 128 atoms, 13 faces) on 16 vCPUs, summing to 19 min.", "r²SCAN relaxation in a fixed cell, 5 runs (12 k-points, cell with vacuum): from 28 s (28 atoms, 6 steps) to 82 s (84 atoms, 6 steps) on 16 vCPUs, summing to 4.0 min.", "r²SCAN single point, 6 runs: from 19 s (28 atoms, 8 k-points, cell with vacuum) to 58 s (56 atoms, 8 k-points, cell with vacuum) on 4 vCPUs, summing to 3.5 min.", "r²SCAN single point, 5 runs (cell with vacuum): from 19 s (56 atoms, 14 k-points) to 1.8 min (84 atoms, 14 k-points) on 16 vCPUs (AMD EPYC), summing to 4.3 min.", "r²SCAN single point with band energies, 2 runs (bands at 23 k-points, cell with vacuum): 60 s (56 atoms, 21 k-points) and 2.0 min (84 atoms, 14 k-points) on 16 vCPUs (AMD EPYC).", "r²SCAN single point with band energies (28 atoms, 24 k-points, bands at 1 k-point): 13 s on 4 vCPUs (AMD EPYC).", "HSE06 single point (28 atoms, 24 k-points): 17 s on 16 vCPUs (AMD EPYC).", "HSE06 single point, 2 runs (8 k-points, cell with vacuum): 3.2 min (28 atoms) and 22 min (56 atoms) on 16 vCPUs (AMD EPYC).", "Together these used 15 vCPU-hours.", "These runs were for 4 cuts of its faces together."]}}